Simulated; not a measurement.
{"formula": "Ba2Sr3CaS6", "space_group": "C2/m", "property": "refractive index and optical absorption", "method": {"name": "r²SCAN+rVV10 by independent particles, moved to HSE06's gap, without excitons, local fields, phonons or spin–orbit coupling", "program": "dft", "known_error": "In our tests on 54 crystals with direct gaps over 1.2 eV, it missed the refractive index measured below the gap by 3% on average, while Abbe numbers were about a quarter too high, and absorption near the edge was often only half the measured."}, "notes": ["The onsets share the error of HSE06's gap. In our tests on 150 semiconductors to which it gave 1 to 4 eV, HSE06 missed the measured gap by 0.3 eV on average, and was up to about 1 eV too narrow in ionic ones.", "Coordinates of k are in the reciprocal axes of the conventional cell.", "The remaining notes are on the crystal's structure and ground state.", "The gap in r²SCAN+rVV10 is typically 20 to 30% too narrow, by our tests."], "values": {"refractive_index_at_long_wavelengths": 2.1, "electronic_permittivity": 4.4, "refractive_index_at_589_nm": 2.18, "birefringence_at_long_wavelengths": 0.001, "birefringence_at_589_nm": 0.002, "abbe_number": 17, "onset_of_direct_absorption_at_1_per_μm_eV": 3.63, "onset_above_band_gap_eV": 0.35, "onset_of_direct_absorption_at_10_per_μm_eV": 3.87, "direct_absorption_at_589_nm_per_μm": 0, "efficiency_of_an_ideal_solar_cell_0.5_μm_thick_by_direct_absorption_percent": 0.7}, "structure": {"cell": {"a": 7.473, "b": 12.942, "c": 7.46, "beta": 109.53}, "sites": [["Ba", "4g", 0, 0.1667, 0], ["Sr", "2c", 0, 0, 0.5], ["Sr", "4h", 0, 0.3332, 0.5], ["Ca", "2b", 0, 0.5, 0], ["S", "4i", 0.2681, 0, 0.2525], ["S", "8j", 0.2442, 0.3412, 0.2561]], "relaxed_in": "r²SCAN+rVV10", "starting_structure": "a calculated one from the Alexandria database"}, "ground_state": {"method": "r²SCAN+rVV10", "program": "dft", "energy_above_hull_meV_per_atom": 36, "magnetic_order": "none"}, "notes_on_the_results": {"notes": ["Every transition is moved up by 0.64 eV, which makes the least direct gap 3.62 eV, as in HSE06. The band gap in HSE06 is 3.29 eV, and without phonons nothing is absorbed between the two.", "The transition across r²SCAN+rVV10's least direct gap, at the zone-boundary point k = (0, 1, 0), is allowed: its Kane energy 2|p|²/m is 2.10 eV, as a mean over polarisations. That is summed over the 2 transitions within about 0.03 eV of the lowest.", "The polarisations' onsets lie close together: their spread, from where one reaches 1 per μm to where all do, is 0.02 eV.", "Up to 11 eV, the mean ε₂, smoothed, has a peak of 6.8 at 7.8 eV."]}, "run_times": {"this_property": ["HSE06 single point with band energies (12 atoms, 3×3×3 k-mesh, bands at 4 k-points): 20 s on 16 vCPUs (AMD EPYC).", "r²SCAN+rVV10 single point with independent-particle optics, 2 runs (12 atoms, 60 k-points): 33 s (1 k-point for the optics, 56 empty bands) and 12 min (91 empty bands) on 4 vCPUs (AMD EPYC).", "Together these used 56 vCPU-minutes."]}}